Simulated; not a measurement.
{"formula": "Ti3TaC4", "space_group": "Pm-3m", "property": "phonon-limited electrical resistivity", "method": {"name": "Harmonic phonons and their coupling to the electrons by linear response in PBEsol, with spin–orbit coupling, and then the Boltzmann equation, whose result our own script scales to the converged plasma energy", "program": "dft", "known_error": "In our tests on 16 heavy metals it gave 0.6 to 1.3 times the measured resistivities, and typically 0.85 times."}, "notes": ["The mesh of phonons stands for a supercell 13 Å wide. The electrons' smearing of 0.4 eV, with which the phonons were calculated, can hide a weak charge-density wave. For the sums over the Fermi surface, the phonons and their coupling were interpolated onto a much denser mesh.", "The wire is a square one along an edge of the cubic cell, whose walls scatter every electron diffusely. Wires in other directions may differ: in our two tests on cubic metals, they gave up to 7% more in NiAl, and about twice as much in ReO₃.", "In our tests on 19 superconductors, which were without spin–orbit coupling, λ in PBEsol missed the value inferred from experiment by a factor of 1.4 on average.", "It's in PBEsol since the DFT code's linear response in r²SCAN doesn't take spin–orbit coupling."], "caution": "Some of these results are doubtful; see the notes after them.", "structure": {"cell": {"a": 4.366}, "sites": [["Ti", "3c", 0, 0.5, 0.5], ["Ta", "1a", 0, 0, 0], ["C", "1b", 0.5, 0.5, 0.5], ["C", "3d", 0.5, 0, 0]], "relaxed_in": "r²SCAN", "starting_structure": "a calculated one, made by putting other elements into a structure from the Materials Project or the Crystallography Open Database and relaxing it with the learned potential PET-OMat"}, "values": {"resistivity_300K_microohm_cm": 14, "resistivity_rise_300K_percent_per_K": 0.51, "resistivity_77K_microohm_cm": 0.84, "resistivity_of_8nm_wire_along_best_of_three_axes_300K_microohm_cm": 21, "current_weighted_mean_free_path_300K_nm": 9.7, "drude_lifetime_300K_fs": 14, "electronic_thermal_conductivity_by_wiedemann_franz_300K_W_per_m_K": 52, "plasma_energy_eV": 5.0, "root_mean_square_fermi_speed_1e6_m_per_s": 0.64, "states_of_both_spins_at_fermi_level_per_eV_per_atom": 0.24, "electron_phonon_coupling_lambda": 0.37, "transport_electron_phonon_coupling": 0.43, "phonon_energy_below_which_half_of_the_transport_coupling_lies_meV": 42, "phonon_energy_below_which_half_of_the_resistivity_at_77K_lies_meV": 20}, "ground_state": {"method": "r²SCAN", "program": "dft", "energy_above_hull_meV_per_atom": 0, "magnetic_order": "none"}, "notes_on_the_results": {"notes": ["The values aren't for the structure given, but for the one to which it relaxes again in PBEsol without spin–orbit coupling, where its volume is 2.1% smaller.", "In μΩ cm, the resistivity is 1207 times the transport coupling, λ_tr, over the square of the plasma energy in eV, times 0.73 for how fully 300 K excites the phonons, and times 0.95 for the rest: the current favours the states that scatter least, and the bands change within kT of the Fermi level. The rise with temperature and the value at 77 K are by Ziman's formula, which at 77 K lay 10 to 80% above the full Boltzmann equation in our tests.", "The mean free path isn't scaled to the converged plasma energy, and its convergence with the mesh for the Fermi surface wasn't checked. With an eighth of the points on the mesh for the Fermi surface, the resistivity comes out 2% higher, and the wire's differs by under 1%. The full mesh's density of states is within 3% of the converged one. The phonons' own mesh wasn't refined. The phonons were calculated directly at none of the wavevectors that would double the primitive cell, so an instability there could be missed."]}, "run_times": {"this_property": ["PBEsol single point, 2 runs (8 atoms): 4 s (108 k-points) and 7 s (1,024 k-points) on 4 vCPUs (AMD EPYC).", "PBEsol relaxation (8 atoms, 500 k-points, 4 steps): 7 s on 4 vCPUs (AMD EPYC).", "PBEsol+SOC DFPT electron–phonon coupling with its ground state, Boltzmann resistivity and Eliashberg equations (8 atoms, 9×9×9 k-mesh, 3×3×3 q-mesh, 20×20×20 fine k- and q-mesh): 2.0 h on 60 vCPUs (Intel Xeon).", "Together these used 122 vCPU-hours."]}}